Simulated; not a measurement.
{"formula": "Ba3In2(PO4)4", "space_group": "P2_1/c", "property": "dielectric response", "method": {"name": "r²SCAN perturbation theory, at 0 K", "program": "dft", "known_error": "In our tests against measurements, in r²SCAN, electronic permittivities of main-group and closed-shell compounds were typically 4% too high (65 crystals), and static ones under 20 were 4% off (85, mostly measured at room temperature)."}, "notes": ["The indices and the reflectance, at normal incidence, hold well below the gap and above the vibrations, and the polarisability is by Clausius and Mossotti's relation. A single permittivity is a mean over directions, and the single index and the reflectance follow from the mean electronic permittivity. The principal indices are listed lowest first, and the birefringence is their spread.", "Tensors have x along a and y in the plane of a and b, and a Born tensor is that of the atom at its site's listed position, with a row for each direction of the field. An element's sites are numbered in the structure's order.", "The listed frequencies are harmonic, at Γ and transverse, with each degenerate set given once. Stability away from Γ wasn't calculated.", "The remaining notes are on the crystal's structure and ground state.", "The gap in r²SCAN is typically 20 to 30% too narrow, by our tests."], "structure": {"cell": {"a": 8.781, "b": 9.673, "c": 9.177, "beta": 114.71}, "sites": [["Ba", "2a", 0, 0, 0], ["Ba", "4e", 0.2705, 0.1823, 0.4373], ["In", "4e", 0.2593, 0.6292, 0.2601], ["P", "4e", 0.0432, 0.6308, 0.8623], ["P", "4e", 0.4157, 0.5855, 0.679], ["O", "4e", 0.0356, -0.0085, 0.7193], ["O", "4e", 0.0849, 0.7039, 0.733], ["O", "4e", 0.081, 0.221, 0.6046], ["O", "4e", 0.2019, 0.5918, 0.0118], ["O", "4e", 0.2942, 0.623, 0.5063], ["O", "4e", 0.341, 0.0366, 0.232], ["O", "4e", 0.4068, 0.0554, 0.8098], ["O", "4e", 0.4396, 0.7131, 0.7908]], "relaxed_in": "r²SCAN", "starting_structure": "a calculated one from the Materials Project"}, "values": {"static_permittivity": 10.2, "electronic_permittivity": 2.94, "ionic_permittivity": 7.21, "refractive_index": 1.72, "principal_refractive_indices": [1.71, 1.711, 1.725], "birefringence": 0.015, "reflectance_below_the_gap": 0.069, "electronic_polarisability_Å3_per_formula_unit": 33.2, "static_permittivity_tensor": [[9.52, 0, 0.13], [0, 10.3, 0], [0.13, 0, 10.6]], "electronic_permittivity_tensor": [[2.93, 0, -0.01], [0, 2.92, 0], [-0.01, 0, 2.98]], "born_charges_e": [{"site": "Ba1", "mean": 2.7, "tensor": [[2.58, -0.24, -0.08], [-0.13, 2.62, -0.27], [-0.05, -0.21, 2.91]]}, {"site": "Ba2", "mean": 2.74, "tensor": [[2.78, 0.04, -0.07], [0.02, 2.51, 0.08], [-0.04, 0.08, 2.93]]}, {"site": "In", "mean": 3.53, "tensor": [[3.46, -0.19, 0.13], [0.17, 3.59, -0.06], [-0.2, 0.07, 3.53]]}, {"site": "P1", "mean": 3.44, "tensor": [[3.13, 0.05, -0.27], [-0.08, 3.58, -0.14], [0.09, 0, 3.61]]}, {"site": "P2", "mean": 3.53, "tensor": [[3.77, 0.06, -0.1], [-0.19, 3.37, 0.3], [0.39, 0.01, 3.47]]}, {"site": "O1", "mean": -1.89, "tensor": [[-1.63, 0.43, -0.07], [0.44, -2.31, 0.46], [-0.08, 0.47, -1.73]]}, {"site": "O2", "mean": -1.85, "tensor": [[-1.81, -0.48, 0.5], [-0.49, -1.87, 0.31], [0.4, 0.21, -1.88]]}, {"site": "O3", "mean": -1.77, "tensor": [[-2.0, -0.45, 0.32], [-0.46, -1.79, 0.03], [0.34, 0.12, -1.5]]}, {"site": "O4", "mean": -1.76, "tensor": [[-1.31, 0.22, -0.33], [0.21, -1.45, 0.12], [-0.46, 0.12, -2.52]]}, {"site": "O5", "mean": -1.85, "tensor": [[-1.53, -0.04, -0.1], [0.01, -1.2, 0.28], [-0.24, 0.31, -2.81]]}, {"site": "O6", "mean": -1.79, "tensor": [[-1.91, 0.66, 0.26], [0.6, -1.91, -0.38], [0.18, -0.43, -1.55]]}, {"site": "O7", "mean": -1.83, "tensor": [[-2.68, -0.51, -0.12], [-0.57, -1.58, -0.09], [-0.22, -0.11, -1.23]]}, {"site": "O8", "mean": -1.86, "tensor": [[-1.55, 0.53, -0.1], [0.47, -2.25, -0.62], [-0.13, -0.54, -1.79]]}], "infrared_active_frequencies_cm-1": [60, 63, 63, 78, 83, 91, 94, 97, 101, 108, 114, 118, 122, 127, 130, 136, 146, 150, 152, 164, 166, 171, 177, 181, 182, 183, 199, 202, 203, 213, 223, 249, 250, 255, 269, 297, 317, 331, 350, 389, 403, 410, 418, 443, 445, 462, 465, 531, 535, 538, 539, 557, 561, 581, 581, 597, 599, 617, 622, 936, 944, 955, 959, 962, 979, 988, 997, 1012, 1038, 1058, 1061, 1087, 1107, 1109, 1117], "permittivity_that_each_adds": [0.69, 0.48, 0.0, 0.03, 0.22, 0.14, 0.05, 0.57, 0.14, 0.07, 0.27, 0.06, 0.06, 0.0, 0.11, 0.49, 0.04, 0.09, 0.58, 0.09, 0.15, 0.07, 0.66, 0.12, 0.0, 0.04, 0.14, 0.33, 0.03, 0.01, 0.04, 0.02, 0.0, 0.0, 0.33, 0.01, 0.13, 0.11, 0.01, 0.01, 0.01, 0.0, 0.0, 0.0, 0.0, 0.01, 0.0, 0.05, 0.0, 0.03, 0.0, 0.02, 0.0, 0.01, 0.05, 0.01, 0.03, 0.0, 0.03, 0.0, 0.03, 0.05, 0.0, 0.01, 0.07, 0.06, 0.02, 0.15, 0.0, 0.02, 0.08, 0.03, 0.01, 0.0, 0.0], "other_optical_frequencies_cm-1": [54, 70, 76, 79, 81, 87, 89, 91, 119, 123, 126, 129, 134, 135, 145, 153, 153, 166, 167, 175, 182, 183, 185, 203, 204, 206, 212, 213, 251, 256, 271, 284, 291, 325, 341, 341, 384, 400, 409, 410, 443, 454, 456, 459, 544, 546, 553, 556, 559, 565, 584, 594, 604, 610, 623, 623, 936, 956, 957, 961, 969, 979, 989, 994, 1007, 1042, 1042, 1061, 1065, 1091, 1096, 1102], "highest_polar_longitudinal_frequency_cm-1": 1131}, "ground_state": {"method": "r²SCAN", "program": "dft", "energy_above_hull_meV_per_atom": 0, "magnetic_order": "none"}, "notes_on_the_results": {"notes": ["Of the 7.21 that the ions add to the mean permittivity, 0.69 comes from the vibration at 60 cm⁻¹ (kinetic energy 55% Ba, 25% O and 10% P), 0.66 from that at 177 cm⁻¹ (56% O, 20% In and 16% P) and 0.58 from that at 152 cm⁻¹ (58% O, 15% Ba, 14% In and 13% P). The polar vibrations' mean frequency, weighted by what each adds and taken over inverse squares, is 109 cm⁻¹.", "The lowest optical vibration's kinetic energy is 84% Ba and 11% O, and the highest one's 57% O and 43% P.", "The structure's symmetry forbids piezoelectricity."]}, "run_times": {"this_property": ["r²SCAN DFPT Γ-point phonons, permittivity and Born charges with their ground state (50 atoms, 16 k-points, further k-points of its own for the field's response): 3.4 min on 16 vCPUs (AMD EPYC)."]}}